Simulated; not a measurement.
{"formula": "GdAgSeS", "space_group": "P2_1", "property": "magnetic ordering temperature, exchange couplings and magnons", "method": {"name": "r²SCAN fit to collinear orders' energies, with a classical Monte Carlo", "program": "The DFT code and UppASD 6.0.2", "known_error": "Our tests had too few crystals with such spins to give its error."}, "notes": ["These values belong to the calculated collinear order, which may well not be the real one, and another order would have others.", "The couplings are from the energies of collinear orders, with the relaxed crystal held. 32 runs were made, in cells of up to 32 atoms. The k-meshes have 12 to 54 points.", "The Curie–Weiss temperature is much rougher than an ordering temperature, and can have the wrong sign where couplings compete.", "A coupling's neighbours are the number of such pairs that an atom of its first site has, on average.", "With the same couplings, quantum spins S would have mean-field and Curie–Weiss temperatures (S + 1)/S times as large as these classical ones.", "The model leaves out the spins' dipolar energy, which matters where they order at a few kelvin.", "The remaining notes are on the crystal's structure and ground state.", "The gap in r²SCAN is typically 20 to 30% too narrow, by our tests.", "r²SCAN can choose the wrong magnetic order, or give one to a crystal that really has none."], "structure": {"cell": {"a": 4.237, "b": 6.705, "c": 6.702, "beta": 91.21}, "sites": [["Ag", "2a", 0.0014, 0, 0.2511], ["Gd", "2a", 0.2296, 0.5073, 0.2651], ["Se", "2a", 0.2749, 0.8026, 0.9506], ["S", "2a", 0.2565, 0.2054, 0.5491]], "relaxed_in": "r²SCAN", "starting_structure": "a calculated one from the Open Quantum Materials Database"}, "values": {"neel_temperature_K": null, "mean_field_temperature_K": null, "curie_weiss_temperature_K": -4.2, "model_keeps_the_order": null, "magnon_bandwidth_meV": null, "mean_spins_with_what_they_induce_μB": {"Gd": 7.0}, "chief_couplings": [{"pair": "Gd–Gd", "distance_Å": 4.24, "neighbours": 2, "spins": "opposed", "J_meV": -0.49}, {"pair": "Gd–Gd", "distance_Å": 5.02, "neighbours": 2, "spins": "opposed", "J_meV": -0.09}, {"pair": "Gd–Gd", "distance_Å": 5.11, "neighbours": 2, "spins": "parallel", "J_meV": 0.18}, {"pair": "Gd–Gd", "distance_Å": 5.23, "neighbours": 2, "spins": "parallel", "J_meV": -0.07}, {"pair": "Gd–Gd", "distance_Å": 5.43, "neighbours": 2, "spins": "opposed", "J_meV": 0.04}, {"pair": "Gd–Gd", "distance_Å": 6.7, "neighbours": 4, "spins": "half opposed", "J_meV": -0.06}]}, "ground_state": {"method": "r²SCAN", "program": "dft", "energy_above_hull_meV_per_atom": 17, "magnetic_order": "antiferromagnetic"}, "notes_on_the_results": {"notes": ["They are fitted to E = −Σ J e·e over pairs of unit vectors, so a positive J favours parallel spins. There are 7 couplings, out to 6.7 Å, which take in those of longer bonds. The model lacks a coupling between spins two steps apart along a row of neighbours, at 8.5 Å. The fit misses the energies by 0.06 meV per spin, where those energies span 1.4 meV per spin. So large a misfit could hide weak couplings that matter, so the results are rough.", "All of one atom's couplings add up to: Gd +1.31 meV. In such a sum each counts as positive where it favours this order. In the model, parallel spins lie 1.2 meV per spin above this order, with the structure held.", "Cooled in UppASD, the model ends in another collinear order, 0.11 meV per spin below this order. That gain is 14.3% of the cooled state's energy. In that state the Gd–Gd pairs at 5.23 Å that are parallel in this order have a mean cosine of −1.00, and the Gd–Gd pairs at 6.70 Å that are opposed in this order have a mean cosine of +1.00. The gain is under twice what the fit misses its own energies by, so it doesn't show which state is really lower.", "In a classical Monte Carlo (UppASD) the cooled state orders at 3.2 K, against 5.9 K in mean field. Since that state isn't the collinear order that was calculated, neither of its temperatures is given as a value."]}, "run_times": {"this_property": ["r²SCAN single point, 15 runs (spin-polarised): from 34 s (16 atoms, 24 k-points) to 86 s (16 atoms, 36 k-points) on 4 vCPUs (Intel Xeon), summing to 13 min.", "r²SCAN single point, 17 runs (spin-polarised): from 19 s to 83 s (both of those: 32 atoms, 18 k-points) on 16 vCPUs (Intel Xeon), summing to 10 min.", "UppASD, classical Heisenberg Monte Carlo temperature scan with the model's ground state (4 spins and 28 couplings per cell, supercells of some thousands of spins): 45 s on 16 vCPUs (AMD EPYC).", "Together these used 3.7 vCPU-hours."]}}